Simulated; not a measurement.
{"formula": "CaMg5Ag2", "space_group": "Immm", "property": "plasma frequency and Fermi velocity", "method": {"name": "r²SCAN", "program": "The DFT code and BoltzTraP2 26.3.1", "known_error": "In our tests on 28 metals, its plasma frequencies missed the measured ones by 13% in the median and were mostly too high, most of all in the magnets Fe and FeSn, at 1.7 and 2.6 times the measured."}, "notes": ["BoltzTraP2 interpolated the bands from 1319 irreducible k-points. The sums over the Fermi surface are at 300 K, without spin–orbit coupling. The plasma frequency is Drude's, unscreened. All electrons are taken to have one mean free path λ, which isn't calculated. Correlations that make electrons heavier are left out."], "values": {"plasma_frequency_eV": 6.19, "rms_fermi_velocity_1e5_m_per_s": 8.93, "resistivity_times_mean_free_path_1e-16_ohm_m2": 12.0, "lowest_plasma_frequency_eV": 5.88, "highest_plasma_frequency_eV": 6.45, "resistivity_times_mean_free_path_along_best_axis_1e-16_ohm_m2": 11.1, "resistivity_times_mean_free_path_along_worst_axis_1e-16_ohm_m2": 13.0}, "structure": {"cell": {"a": 4.231, "b": 8.492, "c": 10.398}, "sites": [["Ca", "2a", 0, 0, 0], ["Mg", "2d", 0.5, 0, 0.5], ["Mg", "8l", 0, 0.1873, 0.3442], ["Ag", "4j", 0.5, 0, 0.2353]], "relaxed_in": "r²SCAN", "starting_structure": "a calculated one from the Alexandria database"}, "ground_state": {"method": "r²SCAN", "program": "dft", "energy_above_hull_meV_per_atom": 38, "magnetic_order": "none"}, "notes_on_the_results": {"notes": ["The plasma frequency is 6.45 eV along a, 6.23 along b and 5.88 along c, with a root mean square of 6.19. On their own k-mesh, these sums have 0.43 states per eV and atom at the Fermi level.", "The resistivity times λ is 11.1 × 10⁻¹⁶ Ω m² along a, 11.9 along b and 13.0 along c, with a harmonic mean of 12.0."]}, "run_times": {"this_property": ["r²SCAN single point with band energies (8 atoms, 288 k-points, bands at 78 k-points): 22 s on 4 vCPUs (AMD EPYC).", "r²SCAN single point with band energies, 6 runs (8 atoms, 288 k-points): from 10 s (bands at 320 k-points) to 39 s (bands at 1,319 k-points) on 16 vCPUs, summing to 99 s.", "BoltzTraP2, band interpolation and Boltzmann transport, 4 runs (8 atoms, 6 bands): from 9 s (78 irreducible k-points) to 27 s (1,319 irreducible k-points) on 4 vCPUs, summing to 64 s.", "Together these used 32 vCPU-minutes."]}}